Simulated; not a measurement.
{"material": "Sr₀.₅Ca₀.₅Hf₀.₂₅Sn₀.₇₅O₃/PbHf₀.₂₅Sn₀.₇₅O₃ on SrHfO₃(001)", "family": "junctions of perovskite oxides", "design": {"substrate": "SrHfO3", "face": "001", "first": "Sr0.5Ca0.5Hf0.25Sn0.75O3", "second": "PbHf0.25Sn0.75O3"}, "junction": "Sr₀.₅Ca₀.₅Hf₀.₂₅Sn₀.₇₅O₃/PbHf₀.₂₅Sn₀.₇₅O₃ on SrHfO₃(001)", "structure": "perovskite", "substrate": "SrHfO₃", "face": "(001)", "method": {"program": "dft", "version": "0.2.0 for most permittivities and relaxations of superlattices", "settings": "PAW at 520 eV. Each layer is relaxed in r²SCAN as a strained bulk crystal. Its band edges are those of a dielectric-dependent hybrid, which is PBE0 with its share of exact exchange set once to the inverse of the layer's electronic permittivity in r²SCAN. r²SCAN adds the shifts from a finer k-mesh and from spin–orbit coupling. The potentials at the atoms of an r²SCAN superlattice line up the two layers, whose middles are held while the interfaces relax, and the barriers are the mean of its two interfaces'."}, "check_against_measurements": {"summary": "The barrier for holes was compared with five measured junctions (Schafranek et al., 2011; Treske et al., 2015; Baniecki et al., 2017; Kim et al., 2019; Hoffmann et al., 2026), which are too few for a verdict. Two of the five are photoemission values that their authors think 0.3 and 0.4 eV too small, and two more junctions were left out since laboratories disagree. Its mean error was 0.58 eV in a value, more than the measured values' mean size of 0.34 eV, and 0.43 eV in a change between two junctions, which beats predicting no change (0.73 eV) only through one of the five. Two barriers calculated as 1.1 eV were measured as 0.16 and 0.30 eV, and one calculated as −0.54 eV as 0.15 eV. HSE06, which hadn't been chosen beforehand, did better on the same five, with 0.37 eV in a value and 0.16 eV in a change. The barrier for electrons did worse than predicting no change, with a mean error of 1.2 eV on six junctions, whose values were derived from valence offsets and gaps, or from tunnelling fits that their authors call underestimates (Kim et al., 2017 and 2019; Cho et al., 2021). Alloys and the gaps are unchecked.", "properties": {"barrier for holes": {"bar": "missed, with too few cases, an error in a change of 0.43 eV, against a bar of 0.35 and 0.73 for predicting no change, and an error in a value of 0.58 eV, against a bar of 0.17", "least_change_taken_as_resolved": "0.75 eV"}}, "failed": {"barrier for electrons": "an error in a change of 0.83 eV, against a bar of 0.13 and 0.27 for predicting no change"}}, "warnings": "An alloy is one small ordered cell, the interfaces are undoped, and the atoms don't vibrate. Whether a layer could be grown, or would relax its strain, separate or take another structure, is untested. Each bulk layer keeps a centre of inversion, so a ferroelectric is calculated unpolarised. The superlattice's free planes can polarise. In five junctions with a titanate, barring their moves in the plane changed the r²SCAN line-up by up to 0.05 eV. Relaxed in the DFT code's r²SCAN, eleven alloys' lattice constants lay from 0.1% below to 0.8% above the interpolated ones, so an alloy's strains can be out by that much. Two B cations in equal amounts are in rock-salt order, whose gap may be far from a random alloy's. The layers share an AO plane at one interface and a BO₂ plane at the other, and the barriers are the mean of the two. Those planes leave no charge even where the cations' valences differ, so any electron gas is left out.", "definitions": "The barrier for electrons is the second layer's conduction edge less the first's, and that for holes is the first's valence edge less the second's. Of the four methods, the last is the result, and the only one that the check against measurements speaks of. The substrate only sets the lattice in the plane. Strain is positive under tension, against a lattice that in an alloy is interpolated linearly between calculated ones.", "barriers_from_the_first_layer_into_the_second_eV": {"r²SCAN": {"electrons": 0.238, "holes": -0.589}, "HSE06": {"electrons": 0.234, "holes": -0.839}, "dielectric-dependent hybrid": {"electrons": 0.031, "holes": -1.221}, "that hybrid with spin–orbit coupling": {"electrons": -0.218, "holes": -1.208}}, "calculated_alignment": "straddling (type I)", "layers": [{"material": "Sr₀.₅Ca₀.₅Hf₀.₂₅Sn₀.₇₅O₃", "is_an_ordered_model_of_an_alloy": true, "strains_along_the_cell_vectors_in_the_plane_percent": [1.92, 1.92], "principal_strains_in_the_plane_percent": [1.92, 1.92], "strain_along_the_growth_percent": -1.14, "mean_bonds_A": {"Hf–O": 2.087, "Sn–O": 2.081}, "mean_B_O_B_angles_degrees": {"in the plane": 154.1, "across the plane": 149.9}, "electronic_permittivity_r2scan": 3.99, "share_of_exact_exchange": 0.251, "orbitals_of_the_edges_r2scan": {"valence": {"O 2p": 0.99}, "conduction": {"O 2s": 0.231, "O 2p": 0.213, "Hf 6s": 0.029, "Sn 5s": 0.377, "Sr 5s": 0.068, "Ca 4s": 0.068}}, "gap_eV": {"r²SCAN": 3.475, "HSE06": 4.433, "dielectric-dependent hybrid": 5.179, "that hybrid with spin–orbit coupling": 5.184}, "structure_before_relaxing_A": {"symbols": ["O", "O", "O", "O", "O", "O", "O", "O", "O", "O", "O", "O", "Hf", "Sn", "Sn", "Sn", "Sr", "Ca", "Sr", "Ca"], "cell": [[5.78, 0.0, 0.0], [0.0, 5.78, 0.0], [0.0, 0.0, 7.928909]], "positions": [[1.3005, 1.5895, -0.198223], [4.1905, 1.3005, 0.198223], [1.5895, 4.4795, -0.198223], [4.4795, 4.1905, 0.198223], [0.289, 0.0, 1.982227], [2.601, 2.89, 1.982227], [1.3005, 1.5895, 4.162678], [4.1905, 1.3005, 3.766232], [1.5895, 4.4795, 4.162678], [4.4795, 4.1905, 3.766232], [-0.289, 0.0, 5.946682], [3.179, 2.89, 5.946682], [0.0, 0.0, 0.0], [2.89, 2.89, 0.0], [0.0, 0.0, 3.964455], [2.89, 2.89, 3.964455], [2.89, 0.0, 1.982227], [0.0, 2.89, 1.982227], [2.89, 0.0, 5.946682], [0.0, 2.89, 5.946682]]}, "structure_after_relaxing_A": {"symbols": ["O", "O", "O", "O", "O", "O", "O", "O", "O", "O", "O", "O", "Hf", "Sn", "Sn", "Sn", "Sr", "Ca", "Sr", "Ca"], "cell": [[5.78, 0.0, 0.0], [0.0, 5.78, 0.0], [0.000792, 0.026594, 7.928618]], "positions": [[1.222816, 1.701525, 7.536513], [4.12345, 1.243567, 0.286405], [1.657342, 4.563027, 7.642213], [4.557977, 4.105069, 0.392105], [0.434324, 0.239506, 1.998043], [2.320842, 2.957141, 1.98788], [1.208402, 1.69725, 4.375263], [4.124853, 1.256367, 3.642628], [1.65594, 4.550227, 4.28599], [4.572391, 4.109343, 3.553355], [5.346468, -0.212912, 5.930575], [3.459951, 2.849453, 5.940738], [-0.0, 0.0, 0.0], [2.89, 2.89, 0.0], [0.000396, 0.013297, 3.964309], [2.890396, 2.903297, 3.964309], [2.91793, -0.195923, 1.98771], [-0.061849, 2.668748, 2.002429], [2.862863, 0.222517, 5.940908], [0.062641, 3.137846, 5.926189]]}}, {"material": "PbHf₀.₂₅Sn₀.₇₅O₃", "is_an_ordered_model_of_an_alloy": true, "strains_along_the_cell_vectors_in_the_plane_percent": [0.12, 0.12], "principal_strains_in_the_plane_percent": [0.12, 0.12], "strain_along_the_growth_percent": -0.32, "mean_bonds_A": {"Hf–O": 2.079, "Sn–O": 2.068}, "mean_B_O_B_angles_degrees": {"in the plane": 161.0, "across the plane": 159.7}, "electronic_permittivity_r2scan": 5.59, "share_of_exact_exchange": 0.179, "orbitals_of_the_edges_r2scan": {"valence": {"O 2p": 0.768, "Pb 6s": 0.22}, "conduction": {"O 2s": 0.154, "O 2p": 0.232, "Hf 5d": 0.019, "Sn 5s": 0.27, "Pb 6s": 0.016, "Pb 6p": 0.303}}, "gap_eV": {"r²SCAN": 3.124, "HSE06": 3.828, "dielectric-dependent hybrid": 3.989, "that hybrid with spin–orbit coupling": 3.758}, "structure_before_relaxing_A": {"symbols": ["O", "O", "O", "O", "O", "O", "O", "O", "O", "O", "O", "O", "Hf", "Sn", "Sn", "Sn", "Pb", "Pb", "Pb", "Pb"], "cell": [[5.78, 0.0, 0.0], [0.0, 5.78, 0.0], [0.0, 0.0, 8.158066]], "positions": [[1.3005, 1.5895, -0.203958], [4.1905, 1.3005, 0.203958], [1.5895, 4.4795, -0.203958], [4.4795, 4.1905, 0.203958], [0.288991, 0.0, 2.039517], [2.601009, 2.89, 2.039517], [1.3005, 1.5895, 4.282991], [4.1905, 1.3005, 3.875075], [1.5895, 4.4795, 4.282991], [4.4795, 4.1905, 3.875075], [-0.288991, 0.0, 6.11855], [3.178991, 2.89, 6.11855], [0.0, 0.0, 0.0], [2.89, 2.89, 0.0], [0.0, 0.0, 4.079033], [2.89, 2.89, 4.079033], [2.89, 0.0, 2.039517], [0.0, 2.89, 2.039517], [2.89, 0.0, 6.11855], [0.0, 2.89, 6.11855]]}, "structure_after_relaxing_A": {"symbols": ["O", "O", "O", "O", "O", "O", "O", "O", "O", "O", "O", "O", "Hf", "Sn", "Sn", "Sn", "Pb", "Pb", "Pb", "Pb"], "cell": [[5.78, 0.0, 0.0], [0.0, 5.78, 0.0], [-0.001987, 0.022005, 8.137799]], "positions": [[1.339939, 1.584316, 7.869697], [4.211276, 1.338596, 0.271077], [1.566736, 4.463409, 7.866723], [4.438074, 4.217689, 0.268102], [0.336656, 0.022641, 2.052427], [2.502033, 2.948474, 2.047342], [1.287702, 1.613378, 4.361138], [4.172787, 1.300093, 3.768141], [1.605226, 4.501912, 4.369659], [4.490311, 4.188627, 3.776662], [5.441357, -0.000636, 6.085372], [3.27598, 2.853531, 6.090458], [-0.0, 0.0, -0.0], [2.89, 2.89, -0.0], [-0.000994, 0.011002, 4.0689], [2.889006, 2.901002, 4.0689], [2.941323, -0.072844, 2.039875], [-0.043408, 2.835569, 2.042759], [2.83669, 0.094849, 6.097924], [0.041421, 2.966436, 6.09504]]}}], "superlattice": {"thicknesses_A": {"PbHf₀.₂₅Sn₀.₇₅O₃": 22.4, "Sr₀.₅Ca₀.₅Hf₀.₂₅Sn₀.₇₅O₃": 25.8}, "atoms_held": [1, 3, 6, 8, 11, 14, 17, 20, 23, 26, 29, 31, 34, 36, 39, 42, 45, 48, 51, 53, 56, 59, 63, 66, 70, 73, 76, 79, 82, 85, 89, 92, 95, 98, 102, 105, 108, 111, 115, 118], "structure_before_relaxing_A": {"symbols": ["O", "O", "O", "O", "O", "O", "O", "O", "O", "O", "O", "O", "O", "O", "O", "O", "O", "O", "O", "O", "O", "O", "O", "O", "O", "O", "O", "O", "O", "O", "O", "O", "O", "Hf", "Hf", "Hf", "Sn", "Sn", "Sn", "Sn", "Sn", "Sn", "Sn", "Sn", "Pb", "Pb", "Pb", "Pb", "Pb", "Pb", "Pb", "Pb", "Pb", "Pb", "Pb", "O", "O", "O", "O", "O", "O", "O", "O", "O", "O", "O", "O", "O", "O", "O", "O", "O", "O", "O", "O", "O", "O", "O", "O", "O", "O", "O", "O", "O", "O", "O", "O", "O", "O", "O", "O", "O", "O", "O", "Hf", "Hf", "Hf", "Sn", "Sn", "Sn", "Sn", "Sn", "Sn", "Sn", "Sn", "Sn", "Sn", "Sr", "Sr", "Sr", "Ca", "Ca", "Ca", "Sr", "Sr", "Sr", "Sr", "Ca", "Ca", "Ca"], "cell": [[5.78, 0.0, 0.0], [0.0, 5.78, 0.0], [-0.00289, 0.146944, 48.146956]], "positions": [[1.339036, 1.709255, 47.878854], [1.339939, 1.584316, 7.869697], [1.337952, 1.606321, 16.007496], [4.209289, 1.360601, 8.408876], [4.207302, 1.382606, 16.546675], [1.565833, 4.588348, 47.87588], [1.566736, 4.463409, 7.866723], [1.564749, 4.485414, 16.004522], [4.436087, 4.239694, 8.405901], [4.4341, 4.261699, 16.5437], [0.336656, 0.022641, 2.052427], [0.334669, 0.044646, 10.190226], [0.332682, 0.066651, 18.328025], [2.502033, 2.948474, 2.047342], [2.500046, 2.970479, 10.185141], [2.498059, 2.992484, 18.32294], [1.287702, 1.613378, 4.361138], [1.285715, 1.635383, 12.498937], [1.283728, 1.657388, 20.636736], [4.172787, 1.300093, 3.768141], [4.1708, 1.322098, 11.90594], [4.168813, 1.344103, 20.043739], [1.605226, 4.501912, 4.369659], [1.603239, 4.523917, 12.507458], [1.601252, 4.545922, 20.645257], [4.490311, 4.188627, 3.776662], [4.488324, 4.210632, 11.914461], [4.486337, 4.232637, 20.05226], [5.441357, 5.779364, 6.085372], [5.43937, 5.801369, 14.223171], [3.27598, 2.853531, 6.090458], [3.273993, 2.875536, 14.228257], [3.272006, 2.897541, 22.366056], [0.0, 0.0, -0.0], [5.778013, 5.802005, 8.137799], [5.776026, 5.82401, 16.275598], [2.888013, 2.912005, 8.137799], [2.886026, 2.93401, 16.275598], [5.779006, 5.791002, 4.0689], [5.777019, 5.813007, 12.206699], [5.775032, 5.835012, 20.344498], [2.889006, 2.901002, 4.0689], [2.887019, 2.923007, 12.206699], [2.885032, 2.945012, 20.344498], [2.941323, 5.707156, 2.039875], [2.939336, 5.729161, 10.177674], [2.937349, 5.751166, 18.315473], [5.736592, 2.835569, 2.042759], [5.734605, 2.857574, 10.180558], [5.732618, 2.879579, 18.318357], [2.83669, 0.094849, 6.097924], [2.834703, 0.116854, 14.235723], [0.041421, 2.966436, 6.09504], [0.039434, 2.988441, 14.232839], [0.037447, 3.010446, 22.370638], [1.216758, 1.742093, 23.968997], [1.21755, 1.768687, 31.897615], [1.218342, 1.795281, 39.826233], [4.118184, 1.310729, 24.647507], [4.118975, 1.337323, 32.576125], [4.119767, 1.363917, 40.504743], [4.12345, 1.243567, 0.286405], [1.651284, 4.603595, 24.074697], [1.652076, 4.630189, 32.003315], [1.652868, 4.656783, 39.931933], [4.55271, 4.172231, 24.753207], [4.553502, 4.198825, 32.681825], [4.554294, 4.225419, 40.610443], [4.557977, 4.105069, 0.392105], [0.429058, 0.306668, 26.359145], [0.42985, 0.333262, 34.287763], [0.430642, 0.359856, 42.216381], [2.315576, 3.024303, 26.348982], [2.316367, 3.050897, 34.2776], [2.317159, 3.077491, 42.206218], [1.203136, 1.764412, 28.736365], [1.203928, 1.791006, 36.664983], [1.20472, 1.8176, 44.593601], [4.119586, 1.323529, 28.00373], [4.120378, 1.350123, 35.932348], [4.12117, 1.376717, 43.860966], [1.650674, 4.617389, 28.647092], [1.651466, 4.643983, 36.57571], [1.652258, 4.670577, 44.504328], [4.567124, 4.176505, 27.914457], [4.567916, 4.203099, 35.843075], [4.568708, 4.229693, 43.771693], [5.34041, 5.607656, 22.363059], [5.341202, 5.63425, 30.291677], [5.341993, 5.660844, 38.220295], [5.342786, 5.687438, 46.148913], [3.454684, 2.916615, 30.30184], [3.455476, 2.943209, 38.230458], [3.456268, 2.969803, 46.159076], [5.774734, 5.847162, 24.361102], [5.775526, 5.873756, 32.28972], [5.776318, 5.90035, 40.218338], [2.884734, 2.957162, 24.361102], [2.885526, 2.983756, 32.28972], [2.886318, 3.01035, 40.218338], [2.89, 2.89, -0.0], [5.77513, 5.860459, 28.325411], [5.775922, 5.887053, 36.254029], [5.776714, 5.913647, 44.182647], [2.88513, 2.970459, 28.325411], [2.885922, 2.997053, 36.254029], [2.886714, 3.023647, 44.182647], [2.912664, 5.651239, 26.348812], [2.913455, 5.677833, 34.27743], [2.914247, 5.704427, 42.206048], [5.712884, 2.73591, 26.363531], [5.713677, 2.762504, 34.292149], [5.714469, 2.789098, 42.220767], [2.856804, 0.263085, 22.373392], [2.857596, 0.289679, 30.30201], [2.858388, 0.316273, 38.230628], [2.859181, 0.342867, 46.159246], [0.057375, 3.205008, 30.287291], [0.058167, 3.231602, 38.215909], [0.058959, 3.258196, 46.144527]]}, "structure_after_relaxing_A": {"symbols": ["O", "O", "O", "O", "O", "O", "O", "O", "O", "O", "O", "O", "O", "O", "O", "O", "O", "O", "O", "O", "O", "O", "O", "O", "O", "O", "O", "O", "O", "O", "O", "O", "O", "Hf", "Hf", "Hf", "Sn", "Sn", "Sn", "Sn", "Sn", "Sn", "Sn", "Sn", "Pb", "Pb", "Pb", "Pb", "Pb", "Pb", "Pb", "Pb", "Pb", "Pb", "Pb", "O", "O", "O", "O", "O", "O", "O", "O", "O", "O", "O", "O", "O", "O", "O", "O", "O", "O", "O", "O", "O", "O", "O", "O", "O", "O", "O", "O", "O", "O", "O", "O", "O", "O", "O", "O", "O", "O", "O", "Hf", "Hf", "Hf", "Sn", "Sn", "Sn", "Sn", "Sn", "Sn", "Sn", "Sn", "Sn", "Sn", "Sr", "Sr", "Sr", "Ca", "Ca", "Ca", "Sr", "Sr", "Sr", "Sr", "Ca", "Ca", "Ca"], "cell": [[5.78, 0.0, 0.0], [0.0, 5.78, 0.0], [-0.00289, 0.146944, 48.146956]], "positions": [[1.263789, 1.774799, 47.768153], [1.339939, 1.584316, 7.869697], [1.364723, 1.580426, 15.990575], [4.209289, 1.360601, 8.408876], [4.218659, 1.390971, 16.534436], [1.564087, 4.604213, 47.819563], [1.566736, 4.463409, 7.866723], [1.54241, 4.459948, 16.005974], [4.436087, 4.239694, 8.405901], [4.440148, 4.255083, 16.535567], [0.302755, -0.06223, 2.05088], [0.334669, 0.044646, 10.190226], [0.312499, 0.037747, 18.322361], [2.539061, 2.745318, 2.033898], [2.500046, 2.970479, 10.185141], [2.519647, 2.816213, 18.31577], [1.366598, 1.533086, 4.396119], [1.285715, 1.635383, 12.498937], [1.320698, 1.624191, 20.664552], [4.202563, 1.322832, 3.784589], [4.1708, 1.322098, 11.90594], [4.160019, 1.33775, 20.081229], [1.529667, 4.422328, 4.379045], [1.603239, 4.523917, 12.507458], [1.591907, 4.538643, 20.645117], [4.464327, 4.20619, 3.787153], [4.488324, 4.210632, 11.914461], [4.476428, 4.241881, 20.033487], [5.441217, 5.750047, 6.088439], [5.43937, 5.801369, 14.223171], [3.274074, 2.807582, 6.092667], [3.273993, 2.875536, 14.228257], [3.290667, 2.889411, 22.354089], [0.013055, 0.041661, -0.002978], [5.778013, 5.802005, 8.137799], [5.781516, 5.831102, 16.271503], [2.888013, 2.912005, 8.137799], [2.885985, 2.947965, 16.26837], [5.783537, 5.804677, 4.075953], [5.777019, 5.813007, 12.206699], [5.783771, 5.835463, 20.33847], [2.884253, 2.920934, 4.071911], [2.887019, 2.923007, 12.206699], [2.880354, 2.976479, 20.337426], [2.960436, 5.936514, 2.060316], [2.939336, 5.729161, 10.177674], [2.94039, 5.951388, 18.31701], [5.707765, 3.023139, 2.035269], [5.734605, 2.857574, 10.180558], [5.712903, 2.978372, 18.303401], [2.833165, 0.1594, 6.099294], [2.834703, 0.116854, 14.235723], [0.051663, 3.011322, 6.092868], [0.039434, 2.988441, 14.232839], [0.06145, 2.98712, 22.355492], [1.305447, 1.666994, 24.063551], [1.21755, 1.768687, 31.897615], [1.218192, 1.797724, 39.822893], [4.176672, 1.350624, 24.663232], [4.118975, 1.337323, 32.576125], [4.118706, 1.366984, 40.502305], [4.111592, 1.244784, 0.2225], [1.678272, 4.606426, 24.120102], [1.652076, 4.630189, 32.003315], [1.651849, 4.659121, 39.930778], [4.534592, 4.195896, 24.758641], [4.553502, 4.198825, 32.681825], [4.553209, 4.229317, 40.612234], [4.502, 4.14552, 0.267621], [0.422431, 0.290592, 26.371983], [0.42985, 0.333262, 34.287763], [0.43161, 0.36918, 42.212836], [2.3225, 3.023981, 26.368495], [2.316367, 3.050897, 34.2776], [2.315634, 3.08398, 42.202184], [1.200487, 1.763627, 28.735535], [1.203928, 1.791006, 36.664983], [1.19751, 1.832679, 44.591417], [4.12234, 1.323271, 28.012956], [4.120378, 1.350123, 35.932348], [4.116016, 1.381299, 43.853267], [1.652123, 4.616564, 28.661066], [1.651466, 4.643983, 36.57571], [1.650911, 4.681258, 44.496], [4.570448, 4.170512, 27.922675], [4.567916, 4.203099, 35.843075], [4.571143, 4.237037, 43.783132], [5.392605, 5.815888, 22.342802], [5.337414, 5.631029, 30.296916], [5.341993, 5.660844, 38.220295], [5.353843, 5.719655, 46.147108], [3.457309, 2.913576, 30.307421], [3.455476, 2.943209, 38.230458], [3.443256, 2.970281, 46.145613], [5.786418, 5.812609, 24.370753], [5.775526, 5.873756, 32.28972], [5.776025, 5.904675, 40.216643], [2.89814, 2.952092, 24.388438], [2.885526, 2.983756, 32.28972], [2.885718, 3.012982, 40.21603], [2.877652, 2.919265, -0.017386], [5.773692, 5.852158, 28.33432], [5.775922, 5.887053, 36.254029], [5.778375, 5.929701, 44.178442], [2.887747, 2.973457, 28.335998], [2.885922, 2.997053, 36.254029], [2.881062, 3.026531, 44.17666], [2.907796, 5.672972, 26.347982], [2.913455, 5.677833, 34.27743], [2.913919, 5.706717, 42.203048], [5.718185, 2.709433, 26.390417], [5.713677, 2.762504, 34.292149], [5.712462, 2.798047, 42.221362], [2.864311, 0.214627, 22.337497], [2.857785, 0.291582, 30.305998], [2.858388, 0.316273, 38.230628], [2.869211, 0.326898, 46.16242], [0.058228, 3.202574, 30.291273], [0.058167, 3.231602, 38.215909], [0.048039, 3.293624, 46.133027]]}}, "run_times": ["r²SCAN relaxation of a strained layer in the DFT code, 4 runs (20 atoms): 40 to 57 s each on 16 vCPUs (AMD EPYC).", "r²SCAN bands and permittivity of a strained layer in the DFT code, 2 runs (20 atoms): 100 to 161 s each on 16 vCPUs (AMD EPYC).", "r²SCAN, HSE06, dielectric-dependent hybrid and spin–orbit levels of a strained layer in the DFT code, 2 runs (20 atoms): 206 to 221 s each on 16 vCPUs (AMD EPYC).", "r²SCAN relaxation of the superlattice (120 atoms): 318 s on 16 vCPUs (AMD EPYC)."]}